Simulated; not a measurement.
{"formula": "Y3Ag3HfSe8", "space_group": "R-3m", "property": "phonon spectrum", "method": {"name": "harmonic phonons by finite displacements in r²SCAN+rVV10", "program": "Our DFT code for the forces and phonopy 4.13 for the interpolation, with our own scripts for the force constants and sums", "known_error": "In our tests of r²SCAN, 11 of 136 crystals with a measured structure had an imaginary mode, and in 7 crystals whose lowest mode was at 20i to 73i cm⁻¹, VASP's lay within 9 cm⁻¹ of it."}, "notes": ["The force constants are from frozen waves at 4 distinct wavevectors, on a superlattice that is at least 16 Å across.", "The LO–TO splitting is from Born charges and ε∞ found by perturbation theory in our DFT code with r²SCAN.", "The optical frequencies at Γ are without the shift of the longitudinal modes.", "The zone's boundary is listed only where a wave doubles the cell.", "The dispersion's lines are in the reciprocal axes of the conventional cell, and run from Γ up to the wave that doubles the primitive cell. A point with * is interpolated, which is least sure for the lowest branches, and can make a real mode imaginary. At ζ = 0 the longitudinal modes have their shift for that direction.", "A negative frequency is an imaginary one.", "Wavevectors q are in the reciprocal axes of the conventional cell.", "The values leave out spin–orbit coupling.", "The remaining notes are on the crystal's structure and ground state.", "r²SCAN+rVV10 puts Cu's and Ag's filled d levels too high, so such a compound's gap is typically 0.6 to 1.1 eV too narrow, and can close.", "With spin–orbit coupling a gap in r²SCAN+rVV10 is usually too narrow, so it needn't be nearer the real one than the gap without."], "caution": "Some of these results are doubtful; see the notes after them.", "structure": {"cell": {"a": 8.133, "c": 19.52}, "sites": [["Ag", "9d", 0.5, 0, 0.5], ["Y", "9e", 0.5, 0, 0], ["Hf", "3a", 0, 0, 0], ["Se", "6c", 0, 0, 0.2508], ["Se", "18h", 0.1583, 0.8417, 0.0787]], "relaxed_in": "r²SCAN+rVV10", "starting_structure": "a calculated one from the Alexandria database"}, "values": {"has_imaginary_modes": true, "most_imaginary_frequency_cm-1": -19, "most_imaginary_at": "Γ", "highest_frequency_cm-1": 227, "optical_frequencies_at_gamma_cm-1": [-19, -19, 22, 31, 40, 40, 42, 42, 59, 72, 77, 77, 81, 81, 88, 122, 124, 124, 125, 125, 126, 126, 128, 131, 131, 131, 136, 136, 155, 155, 160, 163, 176, 176, 177, 180, 182, 182, 195, 204, 204, 214], "highest_longitudinal_frequency_at_gamma_cm-1": 226, "frequencies_at_zone_boundary_cm-1": {"q = (0, 1/2, 1)": [15, 23, 27, 32, 33, 37, 41, 43, 44, 50, 54, 69, 70, 75, 79, 80, 105, 110, 112, 118, 123, 124, 127, 128, 133, 135, 138, 148, 152, 155, 156, 157, 161, 163, 167, 169, 170, 173, 182, 183, 184, 192, 192, 199, 204], "q = (0, 0, 3/2)": [21, 21, 31, 39, 40, 40, 43, 43, 56, 56, 65, 65, 66, 71, 72, 72, 76, 81, 108, 116, 116, 125, 125, 133, 133, 138, 138, 140, 149, 149, 150, 152, 152, 156, 161, 169, 177, 177, 178, 180, 180, 194, 194, 201, 226], "q = (1/2, 0, 1/2)": [32, 33, 37, 39, 39, 44, 45, 45, 46, 50, 52, 53, 58, 62, 64, 75, 105, 106, 108, 111, 116, 125, 133, 136, 139, 140, 141, 146, 148, 151, 154, 156, 163, 167, 167, 168, 170, 172, 173, 175, 182, 189, 191, 211, 227]}, "dispersion_cm-1": {"(ζ, 0, 0)": {"ζ = 0": [-19, -19, 0, 0, 0, 22, 31, 40, 40, 42, 42, 59, 72, 77, 78, 81, 83, 88, 122, 124, 124, 125, 125, 126, 128, 131, 131, 131, 136, 136, 142, 155, 160, 163, 176, 176, 177, 180, 182, 182, 195, 199, 204, 214, 225], "ζ = 3/4*": [28, 31, 32, 32, 36, 37, 42, 45, 48, 56, 59, 61, 67, 67, 70, 74, 87, 94, 112, 117, 122, 122, 134, 135, 138, 138, 139, 139, 142, 144, 153, 155, 161, 165, 166, 171, 173, 173, 175, 178, 179, 193, 196, 209, 218], "ζ = 3/2": [15, 23, 27, 32, 33, 37, 41, 43, 44, 50, 54, 69, 70, 75, 79, 80, 105, 110, 112, 118, 123, 124, 127, 128, 133, 135, 138, 148, 152, 155, 156, 157, 161, 163, 167, 169, 170, 173, 182, 183, 184, 192, 192, 199, 204]}, "(ζ, ζ, 0)": {"ζ = 0": [-19, -19, 0, 0, 0, 22, 31, 40, 40, 42, 42, 59, 72, 77, 78, 81, 83, 88, 122, 124, 124, 125, 125, 126, 128, 131, 131, 131, 136, 136, 142, 155, 160, 163, 176, 176, 177, 180, 182, 182, 195, 199, 204, 214, 225], "ζ = 1/3*": [22, 26, 33, 35, 38, 40, 44, 44, 48, 51, 58, 62, 65, 66, 68, 80, 102, 103, 116, 118, 118, 130, 133, 134, 135, 140, 141, 144, 144, 156, 156, 157, 161, 166, 167, 168, 171, 174, 175, 176, 186, 187, 198, 201, 215], "ζ = 1/2": [15, 23, 27, 32, 33, 37, 41, 43, 44, 50, 54, 69, 70, 75, 79, 80, 105, 110, 112, 118, 123, 124, 127, 128, 133, 135, 138, 148, 152, 155, 156, 157, 161, 163, 167, 169, 170, 173, 182, 183, 184, 192, 192, 199, 204]}, "(0, 0, ζ)": {"ζ = 0": [-19, -19, 0, 0, 0, 22, 32, 40, 40, 42, 42, 59, 77, 77, 81, 81, 85, 88, 122, 124, 124, 125, 125, 126, 126, 128, 131, 131, 131, 136, 136, 155, 155, 160, 163, 176, 176, 177, 180, 182, 182, 204, 204, 213, 226], "ζ = 3/4*": [14, 14, 24, 24, 26, 34, 41, 41, 44, 47, 47, 65, 73, 73, 77, 77, 83, 85, 113, 118, 118, 124, 124, 132, 132, 135, 135, 135, 141, 141, 141, 154, 154, 158, 162, 173, 177, 177, 179, 181, 181, 199, 199, 208, 226], "ζ = 3/2": [21, 21, 31, 39, 40, 40, 43, 43, 56, 56, 65, 65, 66, 71, 72, 72, 76, 81, 108, 116, 116, 125, 125, 133, 133, 138, 138, 140, 149, 149, 150, 152, 152, 156, 161, 169, 177, 177, 178, 180, 180, 194, 194, 201, 226]}}, "density_of_states": {"bin_width_cm-1": 20, "percent_of_modes": [1, 12, 12, 10, 3, 7, 15, 12, 17, 6, 4, 1], "percent_imaginary": 0.2}, "mean_frequency_cm-1": null, "zero_point_energy_meV_per_atom": null, "vibrational_entropy_J_per_K_mol_atoms": null, "isochoric_heat_capacity_J_per_K_mol_atoms": null}, "ground_state": {"method": "r²SCAN+rVV10", "program": "our DFT code", "energy_above_hull_meV_per_atom": 50, "magnetic_order": "none"}, "notes_on_the_results": {"notes": ["There are imaginary modes at 1 of the 4 wavevectors that were calculated. The lowest calculated mode is 19i cm⁻¹ at Γ. It has 59% of its kinetic energy on Ag, 21% on Se and 20% on Y, and moves the atoms mostly along c. Ag moves furthest. So the crystal would probably distort at 0 K, unless zero-point motion prevents it. Heat can make such a structure stable, which harmonic phonons can't show.", "The sums over the modes don't count as values, since they need every mode to be real. With every imaginary mode, which is 0.2% of all, taken as a real one of the same size, the sums over the zone give a mean frequency of 116 cm⁻¹, a zero-point energy of 21.5 meV per atom, and at 298 K an entropy of 44.2 and a heat capacity of 24.2 J/(K·mol of atoms)."]}, "run_times": {"this_property": ["Our DFT code, r²SCAN+rVV10 single point (15 atoms, 4×4×4 k-mesh): 46 s on 4 vCPUs (Intel Xeon).", "Our DFT code, r²SCAN+rVV10 single point, 49 runs: from 16 s (15 atoms, 4×4×4 k-mesh) to 94 s (30 atoms, 32 k-points) on 16 vCPUs (Intel Xeon), summing to 41 min.", "Our DFT code, r²SCAN DFPT permittivity and Born charges with their ground state (15 atoms, 50 k-points, 98-point k-mesh for the density and further k-points of its own for the field's response): 2.0 min on 16 vCPUs (Intel Xeon).", "phonopy, phonon spectrum and thermal properties from given force constants (15 atoms): 3 s on 4 vCPUs (AMD EPYC).", "phonopy, phonon density of states from given force constants (15 atoms): 2 s on 4 vCPUs (AMD EPYC).", "phonopy, phonon dispersion from given force constants (15 atoms): 2 s on 4 vCPUs (AMD EPYC).", "Together these used 12 vCPU-hours."]}}